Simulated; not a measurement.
{"property": "capture of carriers at a defect's level", "host": "monoclinic HfO₂", "formula": "HfO2", "space_group": "P2_1/c", "defect": "P on a site of O", "symbol": "P_O", "level": "(+5/+4)", "lies_on": "site 1 of O's 2 kinds (4 Hf at a mean 2.20 Å in the crystal)", "method": "Every value is calculated by DFT, and not measured, in our plane-wave PAW DFT code. Each is under its method's name: the screened hybrid HSE06; DD-r²SCAN, which is r²SCAN with a share of 1/ε∞ = 0.22 of unscreened exact exchange; the middle-range hybrid HISS; or plain r²SCAN, whose gap is too narrow. The cell has 144 sites, on r²SCAN's lattice, with one mean-value k-point and smooth cutoffs centred on 510 eV (HSE06 and HISS) and 540 eV (DD-r²SCAN and r²SCAN). Each charge's start came from a search of many sites, shapes and spins in r²SCAN and HSE06. HSE06 relaxed those starts. To find two states that a downhill path joins, one charge's structure is then given the other charge and relaxed. Each method relaxed both states at those spins, and followed each along the line through the minima, with closed shells kept unpolarised. Lower electronic states were searched for at both minima's structures, and not at the other points. The points take a looser SCF tolerance than the default, which moved a test's energy by under 0.2 meV. Where the carrier leaves its orbital on the defect, the difference of the two curves is extended as a straight line. Levels have Kumagai and Oba's correction (Phys. Rev. B 89, 195205), and count from that method's own band edges. The ions beyond the cell are added, as a second vibration that a point charge displaces, to the relaxation energies, Huang–Rhys factors, light, barriers and cross-sections. Cross-sections follow Alkauskas, Yan and Van de Walle (Phys. Rev. B 90, 075202), on each method's anharmonic curves. All take HSE06's electron–phonon coupling with the bands within 26 meV of the edge, uncorrected for the cell's charge, and a point charge's Sommerfeld factor at HSE06's harmonic mean mass. That analysis is by our own code. There is no spin–orbit coupling, dispersion term, vibrational entropy or narrowing of the gap by vibrations.", "lab_check": {"result": "This kind missed most of the marks that were set before it was compared with measurements. Only its levels passed. The figures are HSE06's, mostly for Si, Ge and GaN, and no gate oxide or silicon nitride was checked.", "levels": "Passed in HSE06 and DD-r²SCAN, and missed in the other two. 55 of 57 were found, and missed by 0.13 eV on average (10% of the gap), and by up to 0.67. DD-r²SCAN's missed by 0.13, HISS's by 0.18 and r²SCAN's by 0.28. Differences within a host missed by 0.14 eV, which is 90% of their mean size, though those over 0.2 eV had the right sign in 93% of pairs. The only three in oxides (Ga₂O₃ and ZnO) were all about 0.4 eV too shallow (34 to 71% of their depth). HSE06's gaps of GaN and AlN are 8% too narrow, and the other hybrids' 5 to 16% too wide. Oxides' gaps may be further off.", "relaxation_energies": "Missed. 20 were too large by 0.17 eV on average (53% of the measured mean), as an offset and not a factor, and the other hybrids' were larger still. In GaN about 0.07 eV of that comes from how the measured ones are defined. Changes within a host were good to 28%, and those over 0.1 eV had the right sign in 96% of pairs. Ten phonon energies were 37% too low, largely as they leave out the ions beyond the cell.", "light": "Missed. All 16 energies were too low, by 0.45 eV on average (17%; DD-r²SCAN's missed by 12% and HISS's by 11%) and by up to 1.3 in ZnO, though changes over 0.2 eV within a host all had the right sign. Ten widths in GaN were within 11% on average, but their order was unreliable.", "cross_sections": "Missed badly. 30 of 44 got a value. The 16 that release under three times their relaxation energy were off by a median factor of 10, and by up to 10⁵. The other 14 were off by a median factor of about 6,000, and by up to 10¹⁰ or more, nearly all too low, as were all 7 at attractive centres.", "barriers": "Missed. The cross-sections' own had a value for only 11, which missed by 0.02 eV on average, or as much as their size. Of the 16 classical barriers on the curves, 8 were under 0.1 eV, and the rest were 0.12 to 2.3 eV. So a high barrier or a small cross-section here doesn't show that the real capture is slow."}, "known_error": "A random sample, of 69 levels of 25 defects, was repeated in HSE06 in a cell about twice as large, at one k-point. In gaps over 2 eV the levels moved by 0.3% of the gap on average, the relaxation energies by 1.5% of their mean and the barriers by 5% of theirs. In narrower gaps those were 1.3%, 7% and 27%, the last mostly in a few cases. Cross-sections typically moved under twofold, but at worst by over 10⁵ (in Ge). By the later, fuller set of those repeats, about one in nine distances between the minima, and one in seven Huang–Rhys factors, moved by 10% or more. Searching 26 crossings in all coordinates changed their barriers by about 20% of their mean, and lowered 5 by over 0.1 eV. In a small cell, VASP's HSE06 repeated 172 sums of the two relaxation energies to 0.3% of their mean in the wider gaps, and to 0.5% in the narrower. In one more it ended in another electronic state, and was 55% higher. A barrier that rests on an extended curve is rough. Searching 47 defects again, with three times the random moves, found a state that was over 0.1 eV lower at 5 of their 154 stable charges (3%), all in oxides.", "definitions": "Q is the mass-weighted distance along the straight line from the higher charge's minimum (x = 0) to the lower's (x = 1). A charge's relaxation energy is its energy at the other's structure above its own minimum. Its phonon energy is from the cell's curvature along Q about that minimum, and its Huang–Rhys factor counts the phonons in its relaxation. A barrier on the curves is the least classical energy at which the two states meet, with the carrier at its band's edge. Tunnelling or a crossing off the line can make a real activation energy far lower, and a repulsive centre's field adds to it. Marcus's is (released − λ)²/4λ, for the mean relaxation energy λ, where the two are within twofold. A capture is inverted if it releases more than the final charge's relaxation energy. Light's energies are vertical ones, between the level and that band's edge. They're given where they lie in the gap and both charges keep the carrier on the defect, and don't show that it glows. A width is at half height, for a Gaussian. It takes one vibration along the line for all those in the cell, and so is narrower than they would give wherever soft and stiff ones both take part. A cross-section is for direct capture by many phonons alone, into one final structure, and is the coefficient over √(3kT/m), with the density-of-states mass. It leaves out capture through excited or hydrogen-like states, other vibrations, Auger capture and light, so a real one can be far larger. The carrier is taken to be in its band, though many oxides trap holes by themselves. A host's atom between the sites, with an empty site beside it, has sometimes just swung aside by about 1 Å, with its bonds whole. A small v is a vacancy.", "notes_with_values_in_HSE06_unless_they_name_another_method": ["In this host HSE06 traps a hole with no defect, about 0.11 eV from its band's edge. So a defect binds one only by as much as its level is deeper than that.", "Some of these results are doubtful; see the notes after them."], "band_gap_eV": {"HSE06": 5.72, "DD-r²SCAN": 6.58, "HISS": 6.58, "r²SCAN": 4.59}, "level_above_valence_band_eV": {"HSE06": 2.19, "DD-r²SCAN": 2.57, "HISS": 2.78, "r²SCAN": 1.29}, "distance_between_the_minima_u½Å": {"HSE06": 6.8, "DD-r²SCAN": 6.83, "HISS": 6.81, "r²SCAN": 6.81}, "longest_move_of_an_atom_Å": {"HSE06": 0.87, "DD-r²SCAN": 0.87, "HISS": 0.87, "r²SCAN": 0.87}, "part_of_each_relaxation_energy_from_ions_beyond_the_cell_eV": 0.28, "states": [{"charge": 5, "net_spin_μB": 0, "structure_in_HSE06": "One Hf lies between the sites, with 6 O at 1.96 to 2.28 Å and 1 P at 2.40 Å. One P lies 0.89 Å from a 7-fold site of Hf, with 3 O at 1.56 to 1.64 Å and 2 Hf at 2.40 to 2.85 Å. A 4-fold site of O is empty, 3.37 Å from the Hf and 2.45 Å from the P. Those two atoms are 2.40 Å apart.", "relaxation_energy_eV": {"HSE06": 2.09, "DD-r²SCAN": 2.15, "HISS": 2.38, "r²SCAN": 1.72}, "phonon_energy_meV": {"HSE06": 62, "DD-r²SCAN": 63, "HISS": 65, "r²SCAN": 59}, "Huang_Rhys_factor": {"HSE06": 33.0, "DD-r²SCAN": 33.0, "HISS": 35.0, "r²SCAN": 28.0}}, {"charge": 4, "net_spin_μB": 1, "structure_in_HSE06": "One Hf lies between the sites, with 6 O at 1.99 to 2.28 Å and 1 P at 2.64 Å. One P lies between the sites, with 2 O at 1.57 to 1.60 Å and 2 Hf at 2.64 to 2.77 Å. A 4-fold site of O is empty, 3.35 Å from the Hf and 1.63 Å from the P. A 7-fold site of Hf is empty, 1.51 Å from the Hf and 1.16 Å from the P. The two empty sites are 2.24 Å apart. Those two atoms are 2.64 Å apart.", "relaxation_energy_eV": {"HSE06": 2.4, "DD-r²SCAN": 2.51, "HISS": 2.54, "r²SCAN": 2.41}, "phonon_energy_meV": {"HSE06": 30, "DD-r²SCAN": 31, "HISS": 31, "r²SCAN": 30}, "Huang_Rhys_factor": {"HSE06": 74.0, "DD-r²SCAN": 76.0, "HISS": 76.0, "r²SCAN": 75.0}}], "electron_capture": {"reaction": "P_O(+5) + e⁻ → P_O(+4)", "centre": "attractive", "energy_released_eV": {"HSE06": 3.53, "DD-r²SCAN": 4.01, "HISS": 3.8, "r²SCAN": 3.3}, "Marcus's_barrier_eV": {"HSE06": 0.18, "DD-r²SCAN": 0.3, "HISS": 0.18, "r²SCAN": 0.18}, "emitted_light_eV": {"HSE06": 1.13, "DD-r²SCAN": 1.5, "HISS": 1.26, "r²SCAN": 0.89}, "its_width_at_0_K_eV": {"HSE06": 0.39, "DD-r²SCAN": 0.39, "HISS": 0.39, "r²SCAN": 0.39}, "absorbed_light_that_frees_the_carrier_eV": {"HSE06": 5.61, "DD-r²SCAN": 6.16, "HISS": 6.18}, "doubts_on_the_cross_section": "With the coupling at P_O(+5) instead, HSE06 gives 2.7e-19 cm². An attractive centre often captures much faster through its hydrogen-like states.", "direct_multiphonon_cross_section_at_300_K_cm²": {"HSE06": 1e-17, "DD-r²SCAN": 8.4e-21, "HISS": 9.6e-19, "r²SCAN": 5.5e-16}, "its_range_among_the_hybrids_in_decades": 3.1, "in_HSE06": {"coupling_eV_per_u½Å": 0.018, "coupling_taken_at": "P_O(+4)", "Sommerfeld_factor_at_300_K": 52.0, "coefficient_at_300_K_cm³_per_s": 9.4e-11, "cross_section_cm²": {"150 K": 1.2e-17, "450 K": 1.6e-17}, "its_activation_energy_near_300_K_eV": 0.01}}, "hole_capture": {"reaction": "P_O(+4) + h⁺ → P_O(+5)", "centre": "repulsive", "energy_released_eV": {"HSE06": 2.19, "DD-r²SCAN": 2.57, "HISS": 2.78, "r²SCAN": 1.29}, "barrier_on_the_curves_eV": {"HSE06": 0.01, "DD-r²SCAN": 0.09, "HISS": 0.08}, "Marcus's_barrier_eV": {"HSE06": 0.0, "DD-r²SCAN": 0.01, "HISS": 0.01, "r²SCAN": 0.07}, "emitted_light_eV": {"HSE06": 0.11, "DD-r²SCAN": 0.42, "HISS": 0.39}, "absorbed_light_that_frees_the_carrier_eV": {"HSE06": 4.59, "DD-r²SCAN": 5.08, "HISS": 5.32, "r²SCAN": 3.7}, "doubts_on_the_cross_section": "The coupling along the line is very weak, as it is where symmetry forbids it, so other vibrations, or a band just past the edge, may carry the capture. A point charge overstates the repulsion of so heavy or weakly screened a carrier.", "direct_multiphonon_cross_section_at_300_K_cm²": {"HSE06": "under 1e-24", "DD-r²SCAN": "under 1e-24", "HISS": "under 1e-24", "r²SCAN": "under 1e-24"}, "in_HSE06": {"coupling_eV_per_u½Å": 0.0018, "coupling_taken_at": "P_O(+5)", "Sommerfeld_factor_at_300_K": 8.4e-10}}, "agreement_between_methods": {"the_level_lies": {"in the gap's lower half": "HSE06, DD-r²SCAN, HISS and r²SCAN"}, "the_lower_barrier_on_the_curves_is": {"the hole's": "HSE06, DD-r²SCAN, HISS and r²SCAN"}, "the_electron's_capture_is": {"inverted": "HSE06, DD-r²SCAN, HISS and r²SCAN"}, "the_hole's_capture_is": {"inverted": "HSE06, DD-r²SCAN and HISS", "not inverted": "r²SCAN"}, "range_of_λ_among_the_hybrids_as_percent_of_its_mean": 9}, "atoms_in_HSE06": {"orbital_that_takes_the_carrier": "By Löwdin's projections at x = 0.5 and one k-point, which can make like atoms differ, it has 37% on P1 (mostly p), 12% on Hf3 (mostly d), 8% on O3 (mostly p), 6% on Hf2 (mostly d), 6% on O1 (mostly p) and 6% on Hf1 (mostly d), and 2% on the half of the atoms that is furthest from the defect.", "bonds_and_near_distances_that_change_most_Å_from_+5_to_+4": ["O3–P1 1.645 → 2.912", "Hf3–P1 3.404 → 2.774", "Hf5–O3 2.650 → 2.244", "Hf1–O3 2.236 → 1.992", "Hf1–P1 2.398 → 2.641", "O3–Hf6 2.247 → 2.017"], "columns": "atom | place at x = 0, in Å from the defect's middle | move to x = 1, in Å | moments at x = 0 and 1, in μB | Bader charges likewise", "nearest_atoms": ["Hf1 | 0.90 -0.05 -1.53 | 0.01 -0.15 0.10 | 0.00 0.10 | 2.57 2.62", "P1 | 0.09 -1.04 0.50 | -0.43 0.64 0.40 | 0.00 0.42 | 2.41 1.59", "O1 | 0.79 -1.13 1.89 | -0.07 0.09 -0.03 | 0.00 0.09 | -1.53 -1.50", "O2 | -1.29 -1.71 0.88 | -0.14 0.16 0.04 | 0.00 0.08 | -1.54 -1.52", "O3 | 1.05 -1.99 -0.44 | 0.22 -0.07 -0.43 | 0.00 0.02 | -1.50 -1.33", "O4 | -0.60 1.20 -1.70 | -0.01 -0.08 0.03 | 0.00 0.01 | -1.37 -1.39", "O5 | 2.02 0.56 0.03 | -0.10 0.04 0.08 | 0.00 0.02 | -1.34 -1.34", "O6 | 2.12 1.37 -2.44 | -0.03 -0.07 0.06 | 0.00 0.01 | -1.38 -1.39", "O7 | 1.63 -1.06 -3.19 | -0.03 0.04 -0.09 | 0.00 0.01 | -1.39 -1.39", "O8 | -2.98 0.59 0.25 | -0.12 0.03 -0.01 | 0.00 0.01 | -1.37 -1.37", "O9 | -1.35 3.25 0.82 | -0.03 0.02 0.00 | 0.00 0.00 | -1.43 -1.43", "O10 | -0.87 -1.42 -1.96 | -0.05 -0.04 0.04 | 0.00 0.01 | -1.38 -1.39", "Hf2 | -0.26 2.63 2.57 | -0.03 -0.02 0.00 | 0.00 0.03 | 2.75 2.74", "Hf3 | -2.73 -0.09 2.13 | -0.04 0.03 0.04 | 0.00 0.08 | 2.74 2.70", "Hf4 | -2.21 2.18 -0.74 | -0.01 -0.02 0.00 | 0.00 0.01 | 2.79 2.78", "Hf5 | 0.43 -2.79 -2.89 | 0.07 0.00 0.04 | 0.00 0.00 | 2.76 2.76", "Hf6 | 3.02 -3.08 -0.55 | -0.01 0.00 -0.07 | 0.00 0.00 | 2.79 2.78"]}, "curves_in_HSE06": {"columns": "x | Q in u½Å | the cell's energy in eV above its own minimum, of P_O(+5) | of P_O(+4). Brackets mark a point that the curve leaves out, as one charge's electrons are changing their state there or before it, and a dash one that wasn't obtained.", "points": ["-0.27 | -1.82 | 2.675 | 5.243", "-0.22 | -1.47 | 1.454 | 3.957", "-0.16 | -1.06 | 0.616 | 3.032", "-0.13 | -0.87 | 0.378 | 2.749", "0.00 | 0.00 | 0.000 | 2.113", "0.12 | 0.85 | 0.164 | 1.913", "0.25 | 1.70 | 0.460 | 1.700", "0.38 | 2.55 | 0.745 | 1.367", "0.50 | 3.40 | 0.986 | 0.970", "0.62 | 4.25 | 1.191 | 0.588", "0.75 | 5.10 | 1.380 | 0.278", "0.88 | 5.95 | 1.574 | 0.074", "1.00 | 6.80 | 1.804 | 0.000", "1.33 | 9.03 | 2.871 | 0.620", "1.48 | 10.09 | 3.773 | 1.410", "1.65 | 11.20 | 5.062 | 2.602"]}, "host_crystal": {"primitive_cell_Å": ["5.1136 0.0000 -0.0068", "0.0000 5.1816 0.0000", "-0.8647 0.0000 5.2237"], "supercell_matrix": [[-1, 2, -1], [1, 2, 1], [2, -1, -1]], "nearest_image_Å": 12.4, "means_over_directions_in_r²SCAN": {"optical_permittivity": 4.55, "static_permittivity": 17.6, "mean_longitudinal_optical_phonon_meV": 83}, "masses_of_one_band_and_valley_in_HSE06": {"electron": {"density_of_states": 1.6, "harmonic_mean": 1.3}, "hole": {"density_of_states": 3.1, "harmonic_mean": 2.7}}}, "notes_on_the_results": {"notes_with_values_in_HSE06_unless_they_name_another_method": ["This P_O(+5) lies 0.36 eV above the lowest that was found at that charge, which lies on site 2 of O's 2 kinds (3 Hf at a mean 2.08 Å in the crystal). The level between the two charges' lowest states, which needs a change of site, is at 2.56 eV from the valence band's edge.", "In P_O(+4), P has left its site.", "P_O(+4) is never the lowest charge (a negative U), by at least 0.42 eV: +5 and +3 are equal at 2.13 eV from the valence band's edge, though their lowest states and its own aren't all on one kind of site.", "In HSE06, DD-r²SCAN, HISS and r²SCAN the charge correction of P_O(+5) is large or fits poorly, so the level is less sure.", "In HSE06, DD-r²SCAN, HISS and r²SCAN the carrier moves to other atoms on the way to the conduction band, and the curves follow it. Its first orbital might give a lower barrier.", "In HSE06, DD-r²SCAN, HISS and r²SCAN an atom moves by over 0.6 Å, so one straight vibration describes the change only roughly.", "In HISS the charge correction of P_O(+4) is large or fits poorly, so the level is less sure."]}, "run_times": ["HSE06 relaxation and search for lower electronic states in our DFT code, 4 runs (144 atoms): 28 to 50 s each on one H200.", "HSE06 in our DFT code: both charges' relaxations, the points of both curves, and the searches for lower electronic states (144 atoms): 295 s on one H200.", "HSE06 relaxation of the perfect supercell, and band edges in the primitive cell, in our DFT code (144 atoms): 19 s on one H200.", "HSE06 electron–phonon couplings with the band edges in our DFT code (144 atoms): 139 s on one H200.", "DD-r²SCAN in our DFT code: both charges' relaxations, the points of both curves, and the searches for lower electronic states (144 atoms): 312 s on one H200.", "DD-r²SCAN relaxation of the perfect supercell, and band edges in the primitive cell, in our DFT code (144 atoms): 17 s on one H200.", "HISS in our DFT code: both charges' relaxations, the points of both curves, and the searches for lower electronic states (144 atoms): 354 s on one H200.", "HISS relaxation of the perfect supercell, and band edges in the primitive cell, in our DFT code (144 atoms): 49 s on one H200.", "r²SCAN in our DFT code: both charges' relaxations, the points of both curves, and the searches for lower electronic states (144 atoms): 1,620 s on 32 vCPUs (Intel Xeon).", "r²SCAN relaxation of the perfect supercell, and band edges in the primitive cell, in our DFT code (144 atoms): 20 s on 32 vCPUs (AMD EPYC)."]}